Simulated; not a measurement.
{"formula": "VCrRh", "space_group": "P4/nmm", "property": "Bader charges", "method": {"name": "r²SCAN, with Bader's analysis of the density", "program": "our DFT code", "known_error": "In our tests on over 100 crystals, our DFT code's and VASP's mean charges of an element differed by 0.01 e in the median, and by about 0.3 e at most, in perchlorates, where our DFT code's match a calculation with all the electrons."}, "notes": ["A Bader charge is not an oxidation state: in a salt it's usually smaller, and in an alloy it also counts how the atoms share the space.", "Our own script averages the atoms' charges, and gives any maximum of the density on a bond between two like atoms of a non-metal or metalloid to those atoms.", "Electrons between the atoms, as in an electride, count as an atom's unless the density has a maximum there.", "The remaining notes are on the crystal's structure and ground state.", "r²SCAN puts the magnetic metals Cr, Fe and Co too low in energy beside many of their compounds, so one that has been made can seem unstable, most of all where that element is among its competing phases.", "r²SCAN can give a metal moments that are too large, or that the real one lacks, and can choose the wrong order."], "structure": {"origin_choice": 2, "cell": {"a": 2.937, "c": 9.267}, "sites": [["V", "2c", 0.25, 0.25, 0.242], ["Cr", "2c", 0.25, 0.25, 0.923], ["Rh", "2c", 0.25, 0.25, 0.6092]], "relaxed_in": "r²SCAN", "starting_structure": "a calculated one from the Alexandria database"}, "values": {"mean_charges_e": {"V": 0.88, "Cr": -0.1, "Rh": -0.78}, "mean_basin_volumes_Å3": {"V": 10.1, "Cr": 12.9, "Rh": 17.0}}, "ground_state": {"method": "r²SCAN", "program": "our DFT code", "energy_above_hull_meV_per_atom": 100, "magnetic_order": "antiferromagnetic"}, "run_times": {"this_property": ["Our DFT code, r²SCAN single point with Bader charges (12 atoms, 576 k-points, spin-polarised): 29 s on 16 vCPUs (AMD EPYC)."]}}